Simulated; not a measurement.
{"formula": "SrSn", "space_group": "Cmcm", "property": "optical response and colour of a metal", "method": {"name": "r²SCAN", "program": "dft", "known_error": "In our tests on 21 metals, its reflectance near 633 nm missed the measured one by 4 percentage points in the median, but by 19 to 28 in copper, TiN and AuAl₂, and in an earlier test by 38 in VN."}, "notes": ["The spectrum is that of independent particles, without local fields or spin–orbit coupling. The free electrons' damping isn't calculated, but taken as 0.1 eV. The transitions between bands are smeared by 0.1 eV, and their lifetimes, which would smooth peaks and dips, are left out.", "A reflectance is a flat surface's at normal incidence, and the colour is that of its mirror reflection in daylight. They and ε are means over polarisations. The film is free-standing and has that mean ε, and the sunlight is AM1.5G. The sphere is far smaller than the wavelength, and a value for a range is a mean over photon energy. The dip is the lowest clear local minimum from 390 to 750 nm, and its place is only rough.", "The lowest plasmon is taken as the first energy at which ε₁ rises through zero with an ε₂ under 2, or under 5 if that zero is sharp. The strongest peak of energy loss can lie far higher. Over 8 eV ε₁ often grazes zero, so the plasmon can be many eV wide, and another zero could have counted. Its energy hasn't been tested against measurement."], "values": {"unscreened_plasma_energy_of_free_electrons_eV": 2.53, "least_unscreened_plasma_energy_over_polarisations_eV": 1.72, "polarisation_of_plasmon_and_onset": "along c", "lowest_plasmon_eV": 11.27, "interband_onset_eV": null, "reflectance_percent": {"450 nm": 46, "550 nm": 44, "633 nm": 45, "650 nm": 43}, "permittivity_at_633_nm": {"ε1": 17, "ε2": 16}, "dip_in_reflectance": {"wavelength_nm": 510, "reflectance_percent": 42}, "interband_ε2": {"0.5 eV": 6.5, "0.75 eV": 7.5, "1 eV": 5.1, "1.25 eV": 3.4, "1.5 eV": 5.9, "2 eV": 18, "3 eV": 16, "5 eV": 5.6}, "colour_CIELAB": {"L*": 73, "a*": 3, "b*": -1, "C*": 3}, "sunlight_absorbed_by_an_opaque_piece_percent": 60, "daylight_through_a_10_nm_film_percent": 26, "width_of_hyperbolic_range_eV": 0.0, "absorption_of_a_small_sphere_in_water_um2_per_um3": {"400 to 700 nm": 11, "700 to 1350 nm": 4.1}, "mean_interband_ε2_from_800_to_2500_nm": 5.5}, "structure": {"cell": {"a": 5.095, "b": 12.083, "c": 4.533}, "sites": [["Sr", "4c", 0, 0.135, 0.25], ["Sn", "4c", 0, 0.4212, 0.25]], "relaxed_in": "r²SCAN", "starting_structure": "a measured one from the Crystallography Open Database"}, "ground_state": {"method": "r²SCAN", "program": "dft", "energy_above_hull_meV_per_atom": 0, "magnetic_order": "none"}, "notes_on_the_results": {"notes": ["The free electrons' plasma energy is 2.53 eV (2.6 along a, 1.7 along b and 3.1 along c). The plasmon is given for light polarised along c, where the crystal conducts best. That polarisation's ε₁ first rises through zero at 0.79 eV, but with an ε₂ of 6.2 that is too damped to count as a plasmon. The lowest zero that is sharp, or has little loss, is the plasmon at 11.27 eV.", "Up to 8 eV, the mean ε₂ of the transitions between bands has local peaks of 7.8 at 0.7 eV, 20 at 2.1 eV and 16 at 3.0 eV. For light polarised along c, the ε₂ of the transitions between bands is already over 1 at 0.3 eV, the lowest energy that is looked at, so no onset is given. A clear window, in which it stays under 1 just above the plasmon, is looked for only where the plasmon lies under 5 eV.", "At 633 nm, by axis, ε is 10 + 9.9i along a, 17 + 12i along b and 25 + 25i along c. Depending on the polarisation, it reflects 37% along a, 43% along b and 54% along c, a contrast of 17 points.", "Between 0.5 and 5 eV, a small sphere of it in water absorbs with its most prominent peak at 0.96 eV, where its cross-section for each volume is 7.5 μm² per μm³ and ε is −1.1 + 5.8i for the polarisation that absorbs most. By 5 eV that cross-section has risen further, to 89. The sphere's plasmon needs ε₁ near −3.5 and a small ε₂.", "From 2.25 eV to 3.97 eV, ε₁ is negative for one polarisation and positive for another, and that is the widest of several such stretches. But to count as hyperbolic it has to be larger in size than ε₂ in both, and no such range is 0.05 eV wide. Within that stretch it comes nearest at 3.33 eV, where ε is 5.8 + 11i along a, −7.4 + 14i along b and −4.5 + 8.7i along c."]}, "run_times": {"this_property": ["r²SCAN single point with independent-particle optics (4 atoms, 448 k-points, 48 empty bands): 5.5 min on 4 vCPUs (AMD EPYC)."]}}